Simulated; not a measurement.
{"material": "amorphous Pr₀.₆Al₀.₄O₁.₅ on Si", "family": "amorphous insulators on silicon, germanium and other cubic channels", "design": {"channel": "Si", "host": "Pr", "guest": "Al", "share": 0.4, "nitrogen": 0}, "what": "one periodic stack of amorphous Pr₀.₆Al₀.₄O₁.₅ and Si(001), with two interfaces", "formula": "Al18Pr28O85Si88", "method": "A stack is periodic, with two abrupt interfaces on Si(001), and has no native oxide, interlayer, hydrogen or fixed charge. The insulator has just enough extra anions to take the electrons of the faces' cut bonds. The insulator was melted and quenched between the faces by the learned potential PET-MAD, with every mass set to 25 u, under restraints that keep the channel whole, its back bonds free of anions, the anions apart and the film unpolarised. Then r²SCAN relaxed it for up to about eight steps at one k-point, with the channel's inner planes held, and lined up the two sides by the potentials at their atoms. The insulator's edges are medians over 6 cells of the glass alone, which PET-MAD quenched and r²SCAN relaxed. They are from PBE0 with 1/ε∞ of exact exchange, in one snapshot of PET-MAD's zero-point and 300 K vibrations. The channel's edges are HSE06's at r²SCAN's lattice, with the valence edge raised as spin–orbit coupling raises r²SCAN's. The code is our DFT code, but for the channel's lattice and spin–orbit shift and the glass's ε∞, which are VASP's.", "check_against_measurements": {"summary": "This method failed its check, against internal photoemission from one group on 12 channels and photoemission from seven groups on silicon. Between channels, a change in the insulator's conduction edge over the channel's valence edge was 0.68 eV off (root mean square), where 0.5 was allowed and predicting no change gives 0.70. A change of insulator was 0.69 eV off for electrons, against 0.64, and 0.87 for holes, against 0.92. Without silica, both were about twice as far off as predicting no change. Against internal photoemission, the conduction edges of insulators other than silica lay 0.5 eV too low on silicon, on average, and 0.5 eV too high on germanium. Barriers for holes were 0.7 eV too high on average, and Al₂O₃'s and HfO₂'s on silicon 0.9 to 2.3 eV too high. Nine of the alloy channels weren't compared, SiGe among them. The channel's gap, which the barrier for electrons subtracts, is unchecked, as are the density, the permittivity and the bonds.", "properties": {}}, "known_limit": "Where our DFT code holds a lanthanide's 4f shell in the core, it uses pslibrary's PAW files with an added f projector. That projector was set by agreement with VASP, so a repeat in VASP isn't wholly independent.", "caveats": ["The potential feels no long-range field, and it sets where the ions near the interface end up, and so the interface's dipole. Melting eight pairs again in r²SCAN moved their mean barriers by up to 0.7 eV, and the standard errors leave that out.", "A stack has a gap if r²SCAN gives it over 0.3 eV at its one k-point. The others are averaged in, and the mean is unsound if they are the majority.", "The learned potential treated Pr as La. DFT has Pr with its 4f shell in the core, so the edges leave out any 4f levels.", "By our own rule, a cell is partly crystallised if its cations' strongest Bragg peak is over half a perfect crystal's. Glassy ones have 0.15 to 0.4 of it, and some lie between.", "The hybrid's gaps of these glasses can miss those of real films by about 2 eV either way. Silica's is 9.9 eV against a measured 8.9 (Afanas'ev and Stesmans, 2000)."], "this_stack": {"electron_barrier_ev": 2.059, "hole_barrier_ev": 2.573, "r2scan_gap_at_one_k_point_ev": 1.266}, "mean_of_all_stacks": {"electron_barrier_ev": 1.783, "hole_barrier_ev": 2.85, "percent_with_a_gap": 100.0}, "partly_crystallised": false, "strongest_bragg_peak_of_the_cations": 0.213, "mean_atom_of_the_channel_faces": {"bonds_to_insulator_anions": 2.0, "bonds_to_insulator_cations": 0.0, "bonds_along_the_face": 0.0, "share_with_under_four_bonds": 0.0}, "largest_force_left_ev_angstrom": 0.102, "quench_ps": 13.8, "structure_from_learned_potential": {"lattice_angstrom": [[10.88, 0.0, 0.0], [0.0, 10.88, 0.0], [0.0, 0.0, 32.189]], "sites_fractional": [["Si", 0.968, 0.9888, 0.4237], ["Si", 0.2781, 0.2646, 0.4228], ["Si", 0.0225, 0.5083, 0.4257], ["Si", 0.2198, 0.7316, 0.4227], ["Si", 0.5235, 0.0063, 0.4157], ["Si", 0.7228, 0.2175, 0.4259], ["Si", 0.4765, 0.4771, 0.4195], ["Si", 0.7669, 0.7689, 0.4192], ["Si", 0.127, 0.3684, 0.3823], ["Si", 0.3808, 0.1256, 0.3793], ["Si", 0.1176, 0.88, 0.3832], ["Si", 0.3708, 0.6284, 0.3811], ["Si", 0.6236, 0.3669, 0.3821], ["Si", 0.8685, 0.127, 0.3799], ["Si", 0.6326, 0.8721, 0.3745], ["Si", 0.88, 0.6194, 0.3829], ["Si", 0.9995, 0.2499, 0.339], ["Si", 0.2485, 0.9999, 0.3396], ["Si", 0.9992, 0.7498, 0.339], ["Si", 0.2482, 0.4983, 0.3387], ["Si", 0.5013, 0.2502, 0.3368], ["Si", 0.7531, 0.0026, 0.3354], ["Si", 0.498, 0.7476, 0.3375], ["Si", 0.7498, 0.4977, 0.3403], ["Si", 0.125, 0.125, 0.2957], ["Si", 0.375, 0.375, 0.2957], ["Si", 0.125, 0.625, 0.2957], ["Si", 0.375, 0.875, 0.2957], ["Si", 0.625, 0.125, 0.2957], ["Si", 0.875, 0.375, 0.2957], ["Si", 0.625, 0.625, 0.2957], ["Si", 0.875, 0.875, 0.2957], ["Si", 0.0, 0.0, 0.2535], ["Si", 0.25, 0.25, 0.2535], ["Si", 0.0, 0.5, 0.2535], ["Si", 0.25, 0.75, 0.2535], ["Si", 0.5, 0.0, 0.2535], ["Si", 0.75, 0.25, 0.2535], ["Si", 0.5, 0.5, 0.2535], ["Si", 0.75, 0.75, 0.2535], ["Si", 0.125, 0.375, 0.2112], ["Si", 0.375, 0.125, 0.2112], ["Si", 0.125, 0.875, 0.2112], ["Si", 0.375, 0.625, 0.2112], ["Si", 0.625, 0.375, 0.2112], ["Si", 0.875, 0.125, 0.2112], ["Si", 0.625, 0.875, 0.2112], ["Si", 0.875, 0.625, 0.2112], ["Si", 0.0, 0.25, 0.169], ["Si", 0.25, 0.0, 0.169], ["Si", 0.0, 0.75, 0.169], ["Si", 0.25, 0.5, 0.169], ["Si", 0.5, 0.25, 0.169], ["Si", 0.75, 0.0, 0.169], ["Si", 0.5, 0.75, 0.169], ["Si", 0.75, 0.5, 0.169], ["Si", 0.125, 0.125, 0.1267], ["Si", 0.375, 0.375, 0.1267], ["Si", 0.125, 0.625, 0.1267], ["Si", 0.375, 0.875, 0.1267], ["Si", 0.625, 0.125, 0.1267], ["Si", 0.875, 0.375, 0.1267], ["Si", 0.625, 0.625, 0.1267], ["Si", 0.875, 0.875, 0.1267], ["Si", 0.9991, 0.0009, 0.0832], ["Si", 0.2495, 0.2503, 0.0837], ["Si", 0.9997, 0.4985, 0.0853], ["Si", 0.2515, 0.7483, 0.0842], ["Si", 0.5028, 0.998, 0.0855], ["Si", 0.752, 0.2481, 0.0852], ["Si", 0.5019, 0.4972, 0.0832], ["Si", 0.7515, 0.7479, 0.0836], ["Si", 0.1202, 0.3744, 0.042], ["Si", 0.3821, 0.1261, 0.0438], ["Si", 0.1281, 0.8763, 0.0418], ["Si", 0.3724, 0.6185, 0.0409], ["Si", 0.6294, 0.3687, 0.042], ["Si", 0.8734, 0.1272, 0.0406], ["Si", 0.6273, 0.8753, 0.0419], ["Si", 0.8732, 0.6162, 0.0418], ["Si", 0.981, 0.2699, 0.998], ["Si", 0.2811, 0.9834, 0.0025], ["Si", 0.0208, 0.7249, 0.0037], ["Si", 0.2225, 0.5146, 0.9989], ["Si", 0.5215, 0.2292, 0.9998], ["Si", 0.7269, 0.0234, 0.9991], ["Si", 0.4807, 0.7667, 0.0026], ["Si", 0.7695, 0.4681, 0.9979], ["O", 0.029, 0.0265, 0.6841], ["Al", 0.1532, 0.1124, 0.6644], ["Pr", 0.9756, 0.2453, 0.5095], ["O", 0.9221, 0.817, 0.7919], ["O", 0.3133, 0.8831, 0.8365], ["O", 0.1838, 0.2321, 0.6997], ["O", 0.8659, 0.8016, 0.5415], ["Pr", 0.366, 0.0938, 0.8238], ["O", 0.132, 0.6124, 0.4374], ["O", 0.1914, 0.1385, 0.8686], ["O", 0.6634, 0.5854, 0.5342], ["O", 0.3859, 0.6611, 0.7893], ["O", 0.1322, 0.6855, 0.8238], ["O", 0.9452, 0.3886, 0.6865], ["O", 0.8865, 0.0997, 0.5575], ["O", 0.5802, 0.3438, 0.5998], ["Pr", 0.4748, 0.5158, 0.9271], ["Pr", 0.7163, 0.0384, 0.8833], ["O", 0.4431, 0.5779, 0.6209], ["Al", 0.2017, 0.2903, 0.5981], ["O", 0.2418, 0.2024, 0.4665], ["Al", 0.5888, 0.6506, 0.4911], ["Pr", 0.7946, 0.9602, 0.5096], ["O", 0.9309, 0.5914, 0.6104], ["O", 0.2998, 0.2809, 0.7953], ["O", 0.142, 0.85, 0.9014], ["O", 0.2043, 0.2489, 0.5453], ["Al", 0.539, 0.2536, 0.8771], ["O", 0.6856, 0.2585, 0.8979], ["Al", 0.5017, 0.2239, 0.6267], ["O", 0.459, 0.7299, 0.5104], ["O", 0.7745, 0.6367, 0.6916], ["O", 0.1115, 0.5901, 0.5452], ["O", 0.4159, 0.4557, 0.5441], ["Pr", 0.7048, 0.6928, 0.8287], ["Al", 0.7101, 0.2228, 0.7981], ["O", 0.785, 0.9694, 0.9563], ["O", 0.8675, 0.8752, 0.4353], ["Pr", 0.8255, 0.8227, 0.7284], ["O", 0.4092, 0.3519, 0.8807], ["O", 0.4815, 0.0724, 0.611], ["O", 0.8781, 0.3719, 0.9814], ["Pr", 0.969, 0.1876, 0.7318], ["O", 0.6348, 0.8223, 0.7661], ["O", 0.6088, 0.9439, 0.5432], ["O", 0.5676, 0.2696, 0.8209], ["Al", 0.6938, 0.1603, 0.6969], ["O", 0.3276, 0.6506, 0.8978], ["O", 0.2593, 0.4582, 0.9543], ["Pr", 0.0856, 0.2951, 0.8266], ["O", 0.7041, 0.7268, 0.4631], ["O", 0.7475, 0.8021, 0.6228], ["O", 0.4678, 0.1833, 0.5332], ["O", 0.1955, 0.8515, 0.7642], ["Pr", 0.2568, 0.2451, 0.9273], ["O", 0.1241, 0.6256, 0.9853], ["Al", 0.8488, 0.6915, 0.6457], ["O", 0.2587, 0.7756, 0.4695], ["O", 0.4038, 0.8815, 0.5814], ["Pr", 0.8876, 0.9845, 0.6222], ["O", 0.8804, 0.5764, 0.804], ["Pr", 0.8214, 0.471, 0.746], ["Pr", 0.4958, 0.6472, 0.7289], ["Al", 0.472, 0.0223, 0.5556], ["O", 0.5271, 0.722, 0.9572], ["O", 0.6295, 0.5486, 0.7737], ["O", 0.0962, 0.1838, 0.6195], ["Pr", 0.7515, 0.7392, 0.9389], ["O", 0.4869, 0.0989, 0.8828], ["O", 0.951, 0.8055, 0.6648], ["Pr", 0.0677, 0.9422, 0.8312], ["O", 0.9621, 0.7774, 0.9611], ["O", 0.1903, 0.6902, 0.624], ["O", 0.3657, 0.3844, 0.4371], ["O", 0.619, 0.121, 0.9848], ["Al", 0.3127, 0.1656, 0.5146], ["O", 0.0306, 0.6438, 0.7364], ["Al", 0.2691, 0.7618, 0.8027], ["Pr", 0.9049, 0.3373, 0.622], ["Pr", 0.5778, 0.7557, 0.5843], ["O", 0.3388, 0.0016, 0.5175], ["O", 0.7686, 0.2588, 0.4718], ["O", 0.0476, 0.2079, 0.9586], ["Pr", 0.1492, 0.8194, 0.6984], ["O", 0.3755, 0.8702, 0.9892], ["O", 0.9788, 0.4551, 0.4702], ["Al", 0.3912, 0.9425, 0.6315], ["O", 0.4662, 0.9177, 0.45], ["Al", 0.3363, 0.6727, 0.6457], ["O", 0.9259, 0.0071, 0.8804], ["O", 0.2695, 0.0045, 0.6589], ["Al", 0.6175, 0.9849, 0.7645], ["O", 0.2468, 0.0359, 0.9568], ["O", 0.6247, 0.1037, 0.4362], ["O", 0.048, 0.11, 0.789], ["Al", 0.0036, 0.6732, 0.7901], ["O", 0.4578, 0.2931, 0.9606], ["O", 0.4117, 0.4402, 0.7358], ["Pr", 0.8151, 0.4261, 0.8818], ["O", 0.6057, 0.5348, 0.8675], ["O", 0.7094, 0.0109, 0.7179], ["Al", 0.4423, 0.4361, 0.5969], ["Al", 0.3797, 0.8648, 0.4911], ["O", 0.8066, 0.1641, 0.6568], ["O", 0.8455, 0.3798, 0.5491], ["Pr", 0.386, 0.2377, 0.7282], ["Pr", 0.1, 0.6276, 0.8996], ["O", 0.7068, 0.5209, 0.9559], ["Pr", 0.025, 0.9847, 0.9406], ["O", 0.0398, 0.3757, 0.7619], ["O", 0.2892, 0.6362, 0.6964], ["O", 0.5522, 0.2125, 0.6776], ["Pr", 0.1474, 0.4663, 0.7107], ["O", 0.4758, 0.059, 0.7603], ["O", 0.8613, 0.6444, 0.8891], ["O", 0.9826, 0.0578, 0.4679], ["O", 0.3554, 0.3088, 0.6198], ["O", 0.0393, 0.4276, 0.882], ["Pr", 0.3592, 0.8517, 0.906], ["Pr", 0.889, 0.6001, 0.5297], ["Pr", 0.2805, 0.5632, 0.5067], ["O", 0.7024, 0.06, 0.805], ["O", 0.7319, 0.2505, 0.7422], ["O", 0.5337, 0.5225, 0.4639], ["O", 0.8359, 0.3039, 0.8181], ["O", 0.6553, 0.8343, 0.8832], ["Pr", 0.4461, 0.4571, 0.8122], ["Al", 0.0957, 0.5839, 0.5999], ["O", 0.4296, 0.8041, 0.6573], ["Pr", 0.6263, 0.3535, 0.5268], ["O", 0.1263, 0.428, 0.6123]]}, "structure_after_r2scan": {"lattice_angstrom": [[10.88, 0.0, 0.0], [0.0, 10.88, 0.0], [0.0, 0.0, 32.189]], "sites_fractional": [["Si", 0.965, 0.9934, 0.424], ["Si", 0.2735, 0.2741, 0.4225], ["Si", 0.0213, 0.5149, 0.4265], ["Si", 0.2197, 0.7365, 0.423], ["Si", 0.5233, 0.0077, 0.4177], ["Si", 0.7204, 0.2203, 0.4262], ["Si", 0.4785, 0.4801, 0.4201], ["Si", 0.7653, 0.7733, 0.4207], ["Si", 0.1236, 0.3745, 0.382], ["Si", 0.3781, 0.1275, 0.3816], ["Si", 0.1152, 0.8828, 0.3836], ["Si", 0.3723, 0.6325, 0.3821], ["Si", 0.6215, 0.3676, 0.3819], ["Si", 0.8667, 0.1302, 0.3799], ["Si", 0.6304, 0.8749, 0.3754], ["Si", 0.8778, 0.6236, 0.3839], ["Si", 0.9994, 0.2508, 0.3387], ["Si", 0.249, 0.0008, 0.34], ["Si", 0.9986, 0.7507, 0.3391], ["Si", 0.2498, 0.501, 0.3389], ["Si", 0.4996, 0.2484, 0.3372], ["Si", 0.7529, 0.0027, 0.3356], ["Si", 0.499, 0.749, 0.3375], ["Si", 0.75, 0.4985, 0.3405], ["Si", 0.125, 0.125, 0.2957], ["Si", 0.375, 0.375, 0.2957], ["Si", 0.125, 0.625, 0.2957], ["Si", 0.375, 0.875, 0.2957], ["Si", 0.625, 0.125, 0.2957], ["Si", 0.875, 0.375, 0.2957], ["Si", 0.625, 0.625, 0.2957], ["Si", 0.875, 0.875, 0.2957], ["Si", 0.0, 0.0, 0.2535], ["Si", 0.25, 0.25, 0.2535], ["Si", 0.0, 0.5, 0.2535], ["Si", 0.25, 0.75, 0.2535], ["Si", 0.5, 0.0, 0.2535], ["Si", 0.75, 0.25, 0.2535], ["Si", 0.5, 0.5, 0.2535], ["Si", 0.75, 0.75, 0.2535], ["Si", 0.125, 0.375, 0.2112], ["Si", 0.375, 0.125, 0.2112], ["Si", 0.125, 0.875, 0.2112], ["Si", 0.375, 0.625, 0.2112], ["Si", 0.625, 0.375, 0.2112], ["Si", 0.875, 0.125, 0.2112], ["Si", 0.625, 0.875, 0.2112], ["Si", 0.875, 0.625, 0.2112], ["Si", 0.0, 0.25, 0.169], ["Si", 0.25, 0.0, 0.169], ["Si", 0.0, 0.75, 0.169], ["Si", 0.25, 0.5, 0.169], ["Si", 0.5, 0.25, 0.169], ["Si", 0.75, 0.0, 0.169], ["Si", 0.5, 0.75, 0.169], ["Si", 0.75, 0.5, 0.169], ["Si", 0.125, 0.125, 0.1267], ["Si", 0.375, 0.375, 0.1267], ["Si", 0.125, 0.625, 0.1267], ["Si", 0.375, 0.875, 0.1267], ["Si", 0.625, 0.125, 0.1267], ["Si", 0.875, 0.375, 0.1267], ["Si", 0.625, 0.625, 0.1267], ["Si", 0.875, 0.875, 0.1267], ["Si", 0.999, 0.0012, 0.083], ["Si", 0.2489, 0.2513, 0.0837], ["Si", 0.9992, 0.4992, 0.0854], ["Si", 0.2519, 0.7488, 0.0842], ["Si", 0.502, 0.9989, 0.085], ["Si", 0.7514, 0.2487, 0.0848], ["Si", 0.5002, 0.4992, 0.0829], ["Si", 0.7504, 0.7492, 0.0833], ["Si", 0.1205, 0.3766, 0.0419], ["Si", 0.3806, 0.1279, 0.0434], ["Si", 0.1291, 0.8767, 0.0418], ["Si", 0.3711, 0.621, 0.0397], ["Si", 0.6286, 0.3719, 0.042], ["Si", 0.8734, 0.1274, 0.04], ["Si", 0.6271, 0.8771, 0.0409], ["Si", 0.8729, 0.6176, 0.042], ["Si", 0.9813, 0.2724, 0.9981], ["Si", 0.2796, 0.9854, 0.0015], ["Si", 0.0182, 0.7283, 0.0036], ["Si", 0.2189, 0.5179, 0.9975], ["Si", 0.5199, 0.2335, 0.9998], ["Si", 0.7256, 0.0263, 0.9974], ["Si", 0.48, 0.7695, 0.0011], ["Si", 0.769, 0.4719, 0.9976], ["O", 0.0189, 0.0295, 0.6831], ["Al", 0.1436, 0.1128, 0.6624], ["Pr", 0.9715, 0.2524, 0.5081], ["O", 0.9125, 0.8151, 0.7917], ["O", 0.3052, 0.8898, 0.8342], ["O", 0.1803, 0.2329, 0.6973], ["O", 0.8695, 0.8162, 0.5461], ["Pr", 0.3701, 0.098, 0.8229], ["O", 0.1347, 0.6152, 0.4381], ["O", 0.1938, 0.1398, 0.8665], ["O", 0.6584, 0.595, 0.5362], ["O", 0.3849, 0.6673, 0.7888], ["O", 0.1282, 0.6893, 0.8226], ["O", 0.9328, 0.3938, 0.6848], ["O", 0.8801, 0.1101, 0.5559], ["O", 0.5732, 0.3488, 0.5983], ["Pr", 0.4773, 0.5185, 0.9248], ["Pr", 0.7177, 0.0431, 0.8799], ["O", 0.4355, 0.5837, 0.6184], ["Al", 0.1933, 0.2982, 0.5981], ["O", 0.2279, 0.2211, 0.4668], ["Al", 0.5863, 0.6548, 0.4917], ["Pr", 0.7943, 0.9669, 0.5098], ["O", 0.9203, 0.5958, 0.6099], ["O", 0.2998, 0.2844, 0.7942], ["O", 0.1366, 0.8506, 0.9007], ["O", 0.1943, 0.2577, 0.5453], ["Al", 0.5428, 0.2598, 0.8738], ["O", 0.691, 0.265, 0.8932], ["Al", 0.4924, 0.2294, 0.6248], ["O", 0.4539, 0.7313, 0.5101], ["O", 0.7619, 0.6434, 0.6925], ["O", 0.1048, 0.5951, 0.5464], ["O", 0.4108, 0.4629, 0.5419], ["Pr", 0.7048, 0.7005, 0.8258], ["Al", 0.706, 0.2261, 0.7937], ["O", 0.7801, 0.9751, 0.9536], ["O", 0.8638, 0.8815, 0.4368], ["Pr", 0.8204, 0.8288, 0.7269], ["O", 0.4123, 0.3562, 0.8792], ["O", 0.4641, 0.0803, 0.6077], ["O", 0.8775, 0.3745, 0.9825], ["Pr", 0.9629, 0.1942, 0.7292], ["O", 0.6277, 0.8255, 0.7642], ["O", 0.6059, 0.9555, 0.543], ["O", 0.5657, 0.2745, 0.8174], ["Al", 0.6868, 0.1615, 0.6932], ["O", 0.3254, 0.6515, 0.897], ["O", 0.2575, 0.4592, 0.9535], ["Pr", 0.0923, 0.2925, 0.8222], ["O", 0.7066, 0.731, 0.4654], ["O", 0.7356, 0.8053, 0.6231], ["O", 0.4631, 0.197, 0.5311], ["O", 0.1845, 0.8527, 0.7627], ["Pr", 0.2574, 0.2482, 0.9253], ["O", 0.1179, 0.6272, 0.9834], ["Al", 0.8365, 0.694, 0.6455], ["O", 0.2555, 0.7841, 0.4699], ["O", 0.3899, 0.8911, 0.5739], ["Pr", 0.8765, 0.9795, 0.6189], ["O", 0.8795, 0.5736, 0.8053], ["Pr", 0.8193, 0.4739, 0.7451], ["Pr", 0.4968, 0.6507, 0.728], ["Al", 0.4672, 0.0359, 0.5519], ["O", 0.5276, 0.7242, 0.956], ["O", 0.6285, 0.5506, 0.7736], ["O", 0.0865, 0.1909, 0.6187], ["Pr", 0.7504, 0.7421, 0.9354], ["O", 0.4902, 0.1054, 0.8811], ["O", 0.9416, 0.806, 0.664], ["Pr", 0.0665, 0.9432, 0.829], ["O", 0.9523, 0.7901, 0.964], ["O", 0.1802, 0.6915, 0.6264], ["O", 0.3651, 0.3907, 0.4374], ["O", 0.6179, 0.1257, 0.9852], ["Al", 0.3056, 0.181, 0.5136], ["O", 0.0201, 0.6446, 0.7349], ["Al", 0.2648, 0.766, 0.8001], ["Pr", 0.8992, 0.3304, 0.6192], ["Pr", 0.5643, 0.7635, 0.5836], ["O", 0.3343, 0.0181, 0.5129], ["O", 0.7641, 0.2663, 0.472], ["O", 0.0504, 0.2101, 0.9591], ["Pr", 0.1396, 0.8216, 0.6957], ["O", 0.3753, 0.8738, 0.9873], ["O", 0.9764, 0.4665, 0.4716], ["Al", 0.3757, 0.9472, 0.6249], ["O", 0.473, 0.9149, 0.4521], ["Al", 0.3319, 0.678, 0.6447], ["O", 0.9256, 0.0147, 0.8776], ["O", 0.2521, 0.9971, 0.6543], ["Al", 0.6105, 0.9885, 0.7617], ["O", 0.2428, 0.0393, 0.956], ["O", 0.6261, 0.1043, 0.4378], ["O", 0.0383, 0.1116, 0.7873], ["Al", 0.9983, 0.6738, 0.7891], ["O", 0.4552, 0.298, 0.9607], ["O", 0.4143, 0.4459, 0.7346], ["Pr", 0.8208, 0.4333, 0.8726], ["O", 0.6079, 0.543, 0.866], ["O", 0.7027, 0.0134, 0.7155], ["Al", 0.4363, 0.442, 0.5945], ["Al", 0.3766, 0.8721, 0.4926], ["O", 0.7966, 0.1625, 0.6526], ["O", 0.8414, 0.3888, 0.5489], ["Pr", 0.3786, 0.2442, 0.7268], ["Pr", 0.1014, 0.6255, 0.8964], ["O", 0.7036, 0.5282, 0.9568], ["Pr", 0.0201, 0.9893, 0.9381], ["O", 0.0424, 0.3798, 0.7584], ["O", 0.2906, 0.6492, 0.6963], ["O", 0.5428, 0.2128, 0.6756], ["Pr", 0.133, 0.4721, 0.7045], ["O", 0.4695, 0.0643, 0.7579], ["O", 0.87, 0.6465, 0.8885], ["O", 0.9773, 0.0648, 0.4679], ["O", 0.3478, 0.3168, 0.6183], ["O", 0.0428, 0.4234, 0.878], ["Pr", 0.3494, 0.8541, 0.9041], ["Pr", 0.8832, 0.609, 0.5317], ["Pr", 0.2732, 0.576, 0.5066], ["O", 0.6956, 0.064, 0.8025], ["O", 0.7308, 0.2526, 0.7378], ["O", 0.5427, 0.5224, 0.464], ["O", 0.8331, 0.3103, 0.8111], ["O", 0.6566, 0.8392, 0.8799], ["Pr", 0.4478, 0.463, 0.8097], ["Al", 0.0856, 0.5882, 0.6006], ["O", 0.4292, 0.8107, 0.649], ["Pr", 0.6235, 0.3649, 0.526], ["O", 0.1175, 0.4339, 0.615]]}, "definitions": "The barrier for holes is the channel's valence edge less the insulator's, and that for electrons is the insulator's conduction edge less the channel's. By our own rule, the glass's valence edge passes over one filled level for every 20 anions, which in oxides usually puts it 0.2 to 0.7 eV under the highest, and with nitrogen can put it further. Its conduction edge passes over up to as many empty levels that are spread over fewer than ten atoms.", "run_times": ["r²SCAN and HSE06 on the channel's crystal in our DFT code (8 atoms): 26 s on 16 vCPUs (Intel Xeon).", "melt, quench and vibrations of the glass with PET-MAD, 6 runs (100 atoms): 1,958 to 5,308 s each on 4 vCPUs (AMD EPYC).", "r²SCAN relaxation of the glass in our DFT code, 6 runs (100 atoms): 185 to 759 s each on 16 vCPUs (AMD EPYC, Intel Xeon).", "levels of the glass in our DFT code, once with HSE06 and twice with dielectric-dependent PBE0, 6 runs (100 atoms): 222 to 476 s each on 16 vCPUs (AMD EPYC, Intel Xeon).", "melt and quench of the insulator on the channel with PET-MAD, 10 runs (219 atoms): 736 to 1,455 s each on 16 vCPUs (AMD EPYC, Intel Xeon).", "r²SCAN relaxation of the stack in our DFT code, 10 runs (219 atoms): 156 to 563 s each on 16 vCPUs (AMD EPYC, Intel Xeon)."]}